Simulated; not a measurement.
{"formula": "IrAuSn4", "space_group": "P4/mmm", "property": "Bader charges", "method": {"name": "r²SCAN, with Bader's analysis of the density", "program": "our DFT code", "known_error": "In our tests on over 100 crystals, our DFT code's and VASP's mean charges of an element differed by 0.01 e in the median, and by about 0.3 e at most, in perchlorates, where our DFT code's match a calculation with all the electrons."}, "notes": ["A Bader charge is not an oxidation state: in a salt it's usually smaller, and in an alloy it also counts how the atoms share the space.", "Our own script averages the atoms' charges, and gives any maximum of the density on a bond between two like atoms of a non-metal or metalloid to those atoms.", "Electrons between the atoms, as in an electride, count as an atom's unless the density has a maximum there.", "The values leave out spin–orbit coupling.", "The remaining notes are on the crystal's structure and ground state.", "r²SCAN puts grey tin, the reference for Sn, about 0.1 eV per atom too far below white tin, the metal (against the real difference in Mehl et al., arXiv:2010.07168). So a metal's formation energy can be about 0.1 eV too high for each Sn atom, as our fit to measured intermetallics also finds, with a wide scatter. That changes its energy above the hull only where elemental Sn is a competing phase."], "values": {"mean_charges_e": {"Ir": -1.31, "Au": -1.05, "Sn": 0.59}, "mean_basin_volumes_Å3": {"Ir": 24.7, "Au": 25.3, "Sn": 22.2}}, "structure": {"cell": {"a": 4.603, "c": 6.552}, "sites": [["Ir", "1a", 0, 0, 0], ["Au", "1d", 0.5, 0.5, 0.5], ["Sn", "4i", 0, 0.5, 0.2382]], "relaxed_in": "r²SCAN", "starting_structure": "a calculated one from the Alexandria database"}, "ground_state": {"method": "r²SCAN", "program": "our DFT code", "energy_above_hull_meV_per_atom": 27, "magnetic_order": "none"}, "run_times": {"this_property": ["Our DFT code, r²SCAN single point with Bader charges (6 atoms, 640 k-points): 17 s on 4 vCPUs (AMD EPYC)."]}}